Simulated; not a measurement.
{"formula": "Sr2LaNi9", "space_group": "R-3m", "property": "plasma frequency and Fermi velocity", "method": {"name": "r²SCAN", "program": "The DFT code and BoltzTraP2 26.3.1", "known_error": "In our tests on 28 metals, its plasma frequencies missed the measured ones by 13% in the median and were mostly too high, most of all in the magnets Fe and FeSn, at 1.7 and 2.6 times the measured."}, "notes": ["BoltzTraP2 interpolated the bands from 290 irreducible k-points. The sums over the Fermi surface are at 300 K, without spin–orbit coupling. The plasma frequency is Drude's, unscreened. All electrons are taken to have one mean free path λ, which isn't calculated. Correlations that make electrons heavier are left out.", "These are the figures of the magnetic order that is given, and can change much with that order."], "caution": "The crystal's structure or ground state is in some doubt; see the notes after the results.", "structure": {"cell": {"a": 5.061, "c": 24.792}, "sites": [["Sr", "6c", 0, 0, 0.1409], ["La", "3a", 0, 0, 0], ["Ni", "3b", 0, 0, 0.5], ["Ni", "6c", 0, 0, 0.3319], ["Ni", "18h", 0.1642, 0.8358, 0.4115]], "relaxed_in": "r²SCAN", "starting_structure": "a calculated one from the Alexandria database"}, "values": {"plasma_frequency_eV": 2.63, "rms_fermi_velocity_1e5_m_per_s": 2.57, "resistivity_times_mean_free_path_1e-16_ohm_m2": 19.9, "lowest_plasma_frequency_eV": 2.35, "highest_plasma_frequency_eV": 2.76, "resistivity_times_mean_free_path_along_best_axis_1e-16_ohm_m2": 18.3, "resistivity_times_mean_free_path_along_worst_axis_1e-16_ohm_m2": 24.0, "spin_polarisation_of_current_percent": -3}, "ground_state": {"method": "r²SCAN", "program": "dft", "energy_above_hull_meV_per_atom": 74, "magnetic_order": "ferromagnetic", "kind_of_order_is_decided_in_this_method": false}, "notes_on_the_results": {"notes": ["The plasma frequency is 2.76 eV in the ab plane and 2.35 along c, with a root mean square of 2.63.", "The resistivity times λ is 18.3 × 10⁻¹⁶ Ω m² in the ab plane and 24.0 along c, with a harmonic mean of 19.9.", "The mean plasma frequency is 1.83 eV for the majority spin and 1.88 eV for the minority spin, which add in squares. In these sums the two spins have 0.17 and 0.44 states per eV and atom, with root-mean-square velocities of 3.40 and 2.16 × 10⁵ m/s. With one relaxation time, the current's spin polarisation is 3%, in favour of the minority spin.", "The remaining notes are on the crystal's structure and ground state.", "The magnetic order is undecided, since the lowest states are too close to rank with confidence. DFT often gives a metal weak moments that the real one lacks, so this one's may not be real."]}, "run_times": {"this_property": ["r²SCAN single point with band energies, 5 runs (12 atoms, 512 k-points, spin-polarised): from 14 s (bands at 58 k-points) to 56 s (bands at 320 k-points) on 16 vCPUs (AMD EPYC), summing to 2.6 min.", "BoltzTraP2, band interpolation and Boltzmann transport, 3 runs (12 atoms): from 6 s (20 bands, 58 irreducible k-points) to 7 s (20 bands, 290 irreducible k-points) on 4 vCPUs (Intel Xeon), summing to 20 s.", "Together these used 43 vCPU-minutes."]}}